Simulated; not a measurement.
{"formula": "Eu4OBr6", "space_group": "P6_3mc", "property": "lattice thermal conductivity", "of": {"temperature_K": 300}, "method": {"name": "the phonons' Boltzmann equation with three-phonon, four-phonon and isotope scattering but none by spins, and wave-like tunnelling between branches, on forces from r²SCAN+rVV10", "program": "The DFT code, phono3py 4.13 and FourPhonon 1.3, with our own scripts for the force constants", "known_error": "In our test of r²SCAN near 300 K on 44 crystals that are bonded in three dimensions, it lay typically 13% above single crystals' measured values and 50% above polycrystals', and one in ten was off by a factor of 2. None of those was a metal or a magnet, or held hydrogen."}, "notes": ["The conductivity is a mean over directions, for the perfect lattice as it is at 0 K, whether or not that survives to this temperature.", "The force constants were fitted to the forces in 64 randomly displaced supercells, with Born charges found by perturbation theory with PBEsol+U, on the crystal as relaxed in that, with a U of 8.8 eV on Eu.", "The forces are those of the ferromagnetic state that was calculated, at 0 K. Heat that the spins carry is left out, and so is their scattering of phonons. That scattering would lower the lattice's part, above all where the spins are disordered. In our test at 300 K, MnF₂, MnO and MnTe, and NiO and Fe₂O₃ with a U, came out at 0.7 to 1.4 times their measured conductivities, but Cr₂O₃ at 3.4 times.", "The strongest bonds set the cubic forces' share, which says little of a loosely held atom.", "The carriers' medians are weighted by the heat that each mode carries, and that of the free path needn't be the product of the other two. These medians follow whichever modes still carry the heat, so more scattering can raise them.", "Branches are counted from the lowest at each wavevector.", "The phonons' mesh has 343 wavevectors, and a listed mode's share of the heat is that of all its equivalent wavevectors together. The modes nearest Γ also stand for the longer waves that the mesh misses, so their shares, and those of the lowest frequencies, depend on the mesh.", "Tunnelling between branches is in the conductivity, and is left out of the shares of the heat and of the medians.", "An element's sites are numbered in the order in which the structure lists them.", "The heat capacity and the diffusivity too are the vibrations' alone.", "Wavevectors q are in the reciprocal axes of the conventional cell.", "The remaining notes are on the crystal's structure and ground state.", "r²SCAN can make the volume of a compound of divalent Eu 5% too small.", "r²SCAN puts europium's filled 4f states too high, so the real gap may be much wider than r²SCAN's.", "r²SCAN+rVV10 can choose the wrong magnetic order, or give one to a crystal that really has none."], "values": {"conductivity_W_per_m_K": 0.65, "conductivity_by_axis_W_per_m_K": {"a": 0.66, "b": 0.66, "c": 0.63}, "isotopically_pure_conductivity_W_per_m_K": 0.65, "conductivity_in_100_nm_grains_W_per_m_K": 0.55, "conductivity_by_axis_within_one_100_nm_grain_W_per_m_K": {"a": 0.56, "b": 0.56, "c": 0.53}, "frequency_below_which_heat_is_carried_in_100_nm_grains_cm-1": {"50%": 26, "90%": 104}, "percent_of_heat_by_the_lowest_three_branches_in_100_nm_grains": 67, "lattice_thermal_diffusivity_mm2_per_s": 0.45, "isochoric_heat_capacity_MJ_per_m3_K": 1.44, "heat_carriers": {"median_free_path_nm": 15, "median_speed_km_per_s": 1.4, "median_lifetime_ps": 8.9, "percent_of_heat_capacity_that_carries_half_the_heat": 0.59}, "frequency_below_which_heat_is_carried_cm-1": {"50%": 25, "90%": 94}, "percent_of_heat_by_frequency_cm-1": {"0 to 20": 39, "20 to 40": 36, "40 to 60": 6, "60 to 80": 5, "80 to 100": 5, "100 to 120": 2, "120 to 140": 3, "over 140": 4}, "percent_of_heat_by_branch": {"1": 23, "2": 22, "3": 28, "4": 2, "5": 1, "6": 1, "7 to 66": 23}, "modes_that_carry_the_most_heat": [{"branch": 3, "at": "q = (1/7, 0, 0)", "equivalent_wavevectors": 6, "frequency_cm-1": 18, "speed_km_per_s": 3.1, "lifetime_ps": 22, "percent_of_heat": 8.9}, {"branch": 3, "at": "q = (1/7, 0, 1/7)", "equivalent_wavevectors": 12, "frequency_cm-1": 25, "speed_km_per_s": 2.7, "lifetime_ps": 14, "percent_of_heat": 8.1}, {"branch": 1, "at": "q = (1/7, 0, 0)", "equivalent_wavevectors": 6, "frequency_cm-1": 9, "speed_km_per_s": 1.5, "lifetime_ps": 52, "percent_of_heat": 4.8}, {"branch": 2, "at": "q = (1/7, 0, 1/7)", "equivalent_wavevectors": 12, "frequency_cm-1": 14, "speed_km_per_s": 1.6, "lifetime_ps": 22, "percent_of_heat": 4.7}, {"branch": 3, "at": "q = (0, 0, 1/7)", "equivalent_wavevectors": 2, "frequency_cm-1": 19, "speed_km_per_s": 3.0, "lifetime_ps": 22, "percent_of_heat": 3.5}, {"branch": 1, "at": "q = (1/7, 0, 1/7)", "equivalent_wavevectors": 12, "frequency_cm-1": 13, "speed_km_per_s": 1.5, "lifetime_ps": 19, "percent_of_heat": 3.4}, {"branch": 2, "at": "q = (1/7, 0, 0)", "equivalent_wavevectors": 6, "frequency_cm-1": 9, "speed_km_per_s": 1.6, "lifetime_ps": 29, "percent_of_heat": 3.1}, {"branch": 2, "at": "q = (1/7, 1/7, 1/7)", "equivalent_wavevectors": 12, "frequency_cm-1": 19, "speed_km_per_s": 1.5, "lifetime_ps": 13, "percent_of_heat": 1.9}], "heat_capacity_weighted_anharmonic_linewidth_percent_of_frequency": 3.4, "cubic_forces_at_classical_thermal_displacements_percent_of_harmonic": 21, "four_phonon_percent_of_heat_carrying_phonons_scattering": 12, "tunnelling_percent_of_conductivity": 27}, "structure": {"cell": {"a": 9.734, "c": 7.421}, "sites": [["Eu", "2b", "1/3", "2/3", 0], ["Eu", "6c", 0.2002, 0.7998, 0.4151], ["O", "2b", "1/3", "2/3", 0.3149], ["Br", "6c", 0.1376, 0.8624, 0.028], ["Br", "6c", 0.4668, 0.5332, 0.7102]], "relaxed_in": "r²SCAN+rVV10", "starting_structure": "a measured one from the Crystallography Open Database"}, "ground_state": {"method": "r²SCAN+rVV10", "program": "dft", "energy_above_hull_meV_per_atom": 0, "magnetic_order": "ferromagnetic"}, "notes_on_the_results": {"notes": ["The conductivity would be 16% higher without four-phonon scattering, and unchanged in the relaxation-time approximation.", "Our own correction for the longest sound waves, which phono3py's mesh samples poorly, gives 12% of the conductivity.", "The grains' walls are taken to scatter every phonon. The conductivity in grains includes 0.17 W/(m K) of tunnelling, which was calculated again with the walls' scattering added to the modes' widths. The values by axis within one grain include tunnelling.", "Tunnelling isn't calculated again for the mean values without four-phonon scattering and with one isotope of each element, but is held at 0.17 W/(m K).", "By the fitted force constants, the lowest optical mode at Γ is 40 cm⁻¹, moving the atoms mostly perpendicular to c, with 73% of its kinetic energy on Eu (64% on Eu1) and 27% on Br (20% on Br2); and the lowest mode of the waves that double the cell, at M, is 24 cm⁻¹, moving the atoms mostly along c, with 56% of its kinetic energy on Eu (40% on Eu2 and 16% on Eu1) and 42% on Br (22% on Br2 and 20% on Br1). Under 40 cm⁻¹ the fit can be off by tens of cm⁻¹, and can hide a weak instability. A mode can be low because its atoms are heavy, so these shares needn't show which atom is held most loosely.", "A separate calculation of its harmonic spectrum, by frozen waves, found no imaginary mode at its own wavevectors."]}, "run_times": {"this_property": ["Drawing of randomly displaced supercells: 2 s on 4 vCPUs (AMD EPYC).", "r²SCAN+rVV10 single point, 68 runs (spin-polarised): from 37 s (66 atoms, 3 k-points) to 5.6 min (110 atoms, 12 k-points) on 16 vCPUs (AMD EPYC), summing to 90 min.", "PBEsol+U single point, 2 runs (22 atoms, spin-polarised): 42 s (3×3×3 k-mesh) and 59 s (80 k-points) on 4 vCPUs (AMD EPYC).", "PBEsol+U relaxation (22 atoms, 3×3×3 k-mesh, spin-polarised, 4 steps): 22 s on 16 vCPUs (AMD EPYC).", "PBEsol+U single point with band energies, 2 runs (22 atoms, 80 k-points, spin-polarised): 53 s (bands at 40 k-points) and 60 s (bands at 26 k-points) on 16 vCPUs (AMD EPYC).", "PBEsol+U DFPT permittivity and Born charges with their ground state (22 atoms, 3×3×3 k-mesh, further k-points of its own for the field's response, spin-polarised): 69 s on 16 vCPUs (AMD EPYC).", "phono3py and FourPhonon, phonon Boltzmann transport with three-phonon scattering and randomly sampled four-phonon processes, after a fit of force constants to given forces (22 atoms, 343 three-phonon q-points): 2.9 min on 16 vCPUs (Intel Xeon).", "Together these used 26 vCPU-hours."]}}